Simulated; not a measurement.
{"formula": "ZrRuPdGa", "space_group": "I-4m2", "property": "Bader charges", "method": {"name": "r²SCAN, with Bader's analysis of the density", "program": "our DFT code", "known_error": "In our tests on over 100 crystals, our DFT code's and VASP's mean charges of an element differed by 0.01 e in the median, and by about 0.3 e at most, in perchlorates, where our DFT code's match a calculation with all the electrons."}, "notes": ["A Bader charge is not an oxidation state: in a salt it's usually smaller, and in an alloy it also counts how the atoms share the space.", "Our own script averages the atoms' charges, and gives any maximum of the density on a bond between two like atoms of a non-metal or metalloid to those atoms.", "Electrons between the atoms, as in an electride, count as an atom's unless the density has a maximum there."], "values": {"mean_charges_e": {"Zr": 1.65, "Ru": -0.94, "Pd": -0.87, "Ga": 0.16}, "mean_basin_volumes_Å3": {"Zr": 12.5, "Ru": 19.0, "Pd": 18.0, "Ga": 13.8}}, "structure": {"cell": {"a": 4.239, "c": 7.043}, "sites": [["Zr", "2a", 0, 0, 0], ["Ru", "2c", 0, 0.5, 0.25], ["Pd", "2d", 0, 0.5, 0.75], ["Ga", "2b", 0, 0, 0.5]], "relaxed_in": "r²SCAN", "starting_structure": "a calculated one from the Alexandria database"}, "ground_state": {"method": "r²SCAN", "program": "our DFT code", "energy_above_hull_meV_per_atom": 42, "magnetic_order": "none"}, "run_times": {"this_property": ["Our DFT code, r²SCAN single point with Bader charges (4 atoms, 3,456 k-points): 30 s on 4 vCPUs (AMD EPYC)."]}}